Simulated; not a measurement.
{"formula": "WFePd6", "space_group": "P4/mmm", "property": "relaxed structure and formation energy", "method": {"name": "r²SCAN", "program": "dft", "known_error": "On magnetic metals in our tests, it missed measured formation enthalpies by 0.08 eV per atom and volumes by 2% on average. Its competing phases and elements may have used any of our builds. Put on one zero, their energies agreed within 0.13 meV per atom in nine of ten, but about one magnetic run in fifty ended in another state."}, "notes": ["A learned potential took the relaxation's first steps, and DFT finished it. No distortion of lower symmetry was looked for, except any that an order of spins or orbitals brings, so the crystal may be unstable against one.", "The values with spin–orbit coupling rest on a further run, with no atom moved and the spins started along c. All the others leave it out.", "The hull is built from a list of measured and predicted phases of these elements, in the same method. Most of those were relaxed by a learned potential and then loosely by DFT, which in a few left the potential's cell as it was.", "In our tests the cohesive energies of 22 transition metals missed by 0.4 eV per atom on average, and a compound carries its elements' errors in proportion.", "The states at the Fermi level are averaged over about 0.1 eV.", "A label such as Pd1 counts that element's sites, in the structure's order.", "The formation energy is relative to bcc W, ferromagnetic bcc Fe and fcc Pd (ferromagnetic in r²SCAN, unlike the real metal; the moments lower that metal by about 10 meV per Pd atom).", "Our list of phases has no other structure of this formula, so none was compared.", "r²SCAN puts the magnetic metals Cr, Fe and Co too low in energy beside many of their compounds, so one that has been made can seem unstable, most of all where that element is among its competing phases. In our tests, the formation energies of CoSb, Co₂P, Zr₂Co, HfCo₂, FeGe, FeSi and Cr₃Si lay about 0.1 to 0.2 eV per atom above measured ones, but those of Pt's alloys with Cr or Fe (CrPt₃, FePt, FePt₃ and Fe₃Pt) lay about as far below.", "r²SCAN can give a metal moments that are too large, or that the real one lacks, and can choose the wrong order."], "caution": "Some of these results are doubtful; see the notes after them.", "values": {"formation_energy_eV_per_atom": -0.067, "energy_above_hull_meV_per_atom": 59, "cohesive_energy_eV_per_atom": 4.72, "band_gap_eV": 0.0, "states_at_fermi_level_per_eV_per_atom": 0.5, "unenhanced_sommerfeld_coefficient_mJ_per_K2_per_mol_of_atoms": 1.17, "density_g_per_cm3": 12.43, "volume_Å3_per_atom": 14.67, "magnetic_order": "antiferromagnetic", "kind_of_order_is_decided_in_this_method": true, "net_moment_μB_per_formula_unit": 0.0, "formation_energy_with_spin_orbit_eV_per_atom": -0.064, "band_gap_with_spin_orbit_eV": 0.0, "states_at_fermi_level_with_spin_orbit_per_eV_per_atom": 0.52, "dimensions_of_bonding": 3, "is_polar": false, "nearest_neighbours_Å": {"Pd–Pd": 2.72, "W–Pd": 2.72, "Fe–Pd": 2.75}, "neighbours": {"W": "12 Pd (8 at 2.72 and 4 at 2.75 Å) [cuboctahedron]", "Fe": "12 Pd (4 at 2.75 and 8 at 2.77 Å) [cuboctahedron]", "Pd1": "8 Pd at 2.72 Å and 4 W at 2.75 Å [cuboctahedron]", "Pd2": "4 Fe at 2.75 Å and 8 Pd at 2.77 Å [cuboctahedron]", "Pd3": "2 W at 2.72 Å, 8 Pd (2 at 2.72, 4 at 2.75 and 2 at 2.77 Å) and 2 Fe at 2.77 Å [cuboctahedron]"}, "shortest_distances_of_other_pairs_Å": {"W–W": 3.88, "Fe–Fe": 3.88, "W–Fe": 3.89}, "lowest_mixture_of_other_formulas": [{"formula": "Fe2Pd7", "space_group": "Fmmm", "share_of_atoms": 0.562, "formation_energy_eV_per_atom": -0.157, "structure_is_by_analogy": true}, {"formula": "WPd8", "space_group": "I4/mmm", "share_of_atoms": 0.352, "formation_energy_eV_per_atom": -0.107, "structure_is_from": "Alexandria"}, {"formula": "W", "share_of_atoms": 0.086}], "energy_above_that_mixture_meV_per_atom": 59}, "structure": {"cell": {"a": 3.884, "c": 7.778}, "sites": [["W", "1a", 0, 0, 0], ["Fe", "1b", 0, 0, 0.5], ["Pd", "1c", 0.5, 0.5, 0], ["Pd", "1d", 0.5, 0.5, 0.5], ["Pd", "4i", 0, 0.5, 0.2454]], "relaxed_in": "r²SCAN", "before_relaxation": {"source": "a calculated one from the Alexandria database", "space_group": "P4/mmm", "cell": {"a": 3.923, "c": 7.819}, "sites": [["W", "1a", 0, 0, 0], ["Fe", "1b", 0, 0, 0.5], ["Pd", "1c", 0.5, 0.5, 0], ["Pd", "1d", 0.5, 0.5, 0.5], ["Pd", "4i", 0, 0.5, 0.2466]]}}, "notes_on_the_results": {"notes": ["In its magnetic order, a distortion strains the crystal by up to 0.6%, which is averaged out in the structure that is given."]}, "run_times": {"relaxation_and_ground_state": ["The learned potential PET-OMat, first guess at the structure, which DFT may not use (8 atoms): 8 s on 4 vCPUs (Intel Xeon).", "r²SCAN single point, 10 runs (spin-polarised): from 42 s (8 atoms, 294 k-points, light settings) to 6.4 min (8 atoms, 300 k-points, light settings) on 4 vCPUs (Intel Xeon), summing to 18 min.", "r²SCAN single point (16 atoms, 192 k-points, spin-polarised, light settings): 3.3 min on 16 vCPUs (AMD EPYC).", "r²SCAN relaxation, 2 runs (spin-polarised): 83 s (8 atoms, 300 k-points, 5 steps) and 9.9 min (16 atoms, 160 k-points, 4 steps) on 16 vCPUs.", "r²SCAN single point (8 atoms, 294 k-points, light settings): 19 s on 4 vCPUs (Intel Xeon).", "r²SCAN single point, 6 runs (spin-polarised): from 13 s (16 atoms, 192 k-points, light settings) to 73 s (32 atoms, 200 k-points) on 16 vCPUs, summing to 4.2 min.", "r²SCAN relaxation, 2 runs (spin-polarised, 5 steps): 56 s (16 atoms, 160 k-points) and 2.2 min (32 atoms, 80 k-points) on 16 vCPUs (Intel Xeon).", "r²SCAN single point with band energies (16 atoms, 400 k-points, bands at 190 k-points, spin-polarised): 3.0 min on 16 vCPUs (Intel Xeon).", "r²SCAN single point with density of states (16 atoms, 108 k-points, 864-point k-mesh for the density of states, spin-polarised): 64 s on 16 vCPUs (Intel Xeon).", "r²SCAN+SOC single point with density of states (16 atoms, 108 k-points, 864-point k-mesh for the density of states): 2.0 min on 16 vCPUs (AMD EPYC).", "Together these used 8.7 vCPU-hours."]}}